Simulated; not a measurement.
{"formula": "Mg3Pd4Si", "space_group": "I4/mmm", "property": "Bader charges", "method": {"name": "r²SCAN, with Bader's analysis of the density", "program": "our DFT code", "known_error": "In our tests on over 100 crystals, our DFT code's and VASP's mean charges of an element differed by 0.01 e in the median, and by about 0.3 e at most, in perchlorates, where our DFT code's match a calculation with all the electrons."}, "notes": ["A Bader charge is not an oxidation state: in a salt it's usually smaller, and in an alloy it also counts how the atoms share the space.", "Our own script averages the atoms' charges, and gives any maximum of the density on a bond between two like atoms of a non-metal or metalloid to those atoms.", "Electrons between the atoms, as in an electride, count as an atom's unless the density has a maximum there."], "values": {"mean_charges_e": {"Mg": 1.59, "Pd": -1.26, "Si": 0.28}, "mean_basin_volumes_Å3": {"Mg": 5.4, "Pd": 22.6, "Si": 13.9}}, "structure": {"cell": {"a": 4.312, "c": 12.956}, "sites": [["Mg", "2a", 0, 0, 0], ["Mg", "4e", 0, 0, 0.2503], ["Pd", "8g", 0, 0.5, 0.1151], ["Si", "2b", 0, 0, 0.5]], "relaxed_in": "r²SCAN", "starting_structure": "a calculated one from the Alexandria database"}, "ground_state": {"method": "r²SCAN", "program": "our DFT code", "energy_above_hull_meV_per_atom": 22, "magnetic_order": "none"}, "run_times": {"this_property": ["Our DFT code, r²SCAN single point with Bader charges (8 atoms, 800 k-points): 19 s on 4 vCPUs (AMD EPYC)."]}}